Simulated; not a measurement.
{"formula": "LaMg2In3", "space_group": "P6_3/mmc", "property": "plasma frequency and Fermi velocity", "method": {"name": "r²SCAN", "program": "The DFT code and BoltzTraP2 26.3.1", "known_error": "In our tests on 28 metals, its plasma frequencies missed the measured ones by 13% in the median and were mostly too high, most of all in the magnets Fe and FeSn, at 1.7 and 2.6 times the measured."}, "notes": ["BoltzTraP2 interpolated the bands from 6734 irreducible k-points. The sums over the Fermi surface are at 300 K, without spin–orbit coupling. The plasma frequency is Drude's, unscreened. All electrons are taken to have one mean free path λ, which isn't calculated. Correlations that make electrons heavier are left out."], "structure": {"cell": {"a": 5.008, "c": 14.277}, "sites": [["La", "2b", 0, 0, 0.25], ["Mg", "4f", "1/3", "2/3", 0.0934], ["In", "2a", 0, 0, 0], ["In", "4f", "1/3", "2/3", 0.6324]], "relaxed_in": "r²SCAN", "starting_structure": "a calculated one from the Alexandria database"}, "values": {"plasma_frequency_eV": 4.34, "rms_fermi_velocity_1e5_m_per_s": 6.24, "resistivity_times_mean_free_path_1e-16_ohm_m2": 17.2, "lowest_plasma_frequency_eV": 3.85, "highest_plasma_frequency_eV": 5.17, "resistivity_times_mean_free_path_along_best_axis_1e-16_ohm_m2": 12.4, "resistivity_times_mean_free_path_along_worst_axis_1e-16_ohm_m2": 21.2}, "ground_state": {"method": "r²SCAN", "program": "dft", "energy_above_hull_meV_per_atom": 58, "magnetic_order": "none"}, "notes_on_the_results": {"notes": ["The plasma frequency is 3.85 eV in the ab plane and 5.17 along c, with a root mean square of 4.34. On their own k-mesh, these sums have 0.48 states per eV and atom at the Fermi level.", "The resistivity times λ is 21.2 × 10⁻¹⁶ Ω m² in the ab plane and 12.4 along c, with a harmonic mean of 17.2."]}, "run_times": {"this_property": ["r²SCAN single point with band energies (12 atoms, 192 k-points, bands at 36 k-points): 18 s on 4 vCPUs (AMD EPYC).", "r²SCAN single point with band energies, 16 runs (12 atoms, 192 k-points): from 9 s (bands at 63 k-points) to 77 s (bands at 1,684 k-points) on 16 vCPUs (AMD EPYC), summing to 9.8 min.", "BoltzTraP2, band interpolation and Boltzmann transport, 6 runs (12 atoms, 8 bands): from 4 s (36 irreducible k-points) to 51 s (2,430 irreducible k-points) on 4 vCPUs (AMD EPYC), summing to 81 s.", "BoltzTraP2, band interpolation and Boltzmann transport (12 atoms, 8 bands, 6,734 irreducible k-points): 4.8 min on 32 vCPUs (Intel Xeon).", "Together these used 5.3 vCPU-hours."]}}